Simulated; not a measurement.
{"formula": "CuGaSnS4", "space_group": "I-4", "property": "orbital make-up of the electronic states", "method": {"name": "r²SCAN, with Löwdin's projections of the states", "program": "our DFT code", "known_error": "In our tests on 61 crystals, our DFT code and VASP agreed within 0.05 eV on a centre and 1 point on a share nine times in ten, but another choice of orbitals often changes a share by 10 to 60% of itself, and typically moves a centre by 0.1 eV, or by 0.3 for an early metal's d and 0.7 for a metal's p."}, "notes": ["Our DFT code projects the states on free atoms' orbitals, made orthogonal by Löwdin's method, and our own script averages over energy, so counts and shares are approximate.", "A shell's centre is the mean energy of the middle 80% of its filled states, over all its element's atoms, and its marks are the means around their 10% and 90% points. Its count includes its share of the bonds, so a formally empty shell has one too.", "Energies are from the valence-band top, and states are counted down to −12 eV, or −17 for Ga 4s, Ga 4p, Sn 5s, Sn 5p and S 3p. A shell may have gaps between its marks, so its centre is a mean and needn't be a level. Weight in a distant band can pull a mark far out, and the centre too.", "The shares of the highest filled and the lowest empty state are means over any states that are degenerate with them. Those within 0.3 eV can differ, since a flatter band nearby can outweigh that state.", "The rest of the states lies in shells that aren't named, such as most elements' outer s, or in no orbital, as between the atoms. Most metals' empty p shells aren't projected on, so their neighbours' counts and shares take in part of that weight.", "These states are calculated without spin–orbit coupling, which would split Sn 5p.", "The remaining notes are on the crystal's structure and ground state.", "r²SCAN puts Cu's and Ag's filled d levels too high, so such a compound's gap is typically 0.6 to 1.1 eV too narrow, and can close."], "values": {"filled_shells": {"Cu 3d": {"electrons_per_atom": 9.7, "centre_eV": -1.3, "lower_mark_eV": -3.2, "upper_mark_eV": -0.3}, "Ga 4s": {"electrons_per_atom": 1.0, "centre_eV": -8.25, "lower_mark_eV": -14.1, "upper_mark_eV": -4.7}, "Ga 4p": {"electrons_per_atom": 1.7, "centre_eV": null, "lower_mark_eV": null, "upper_mark_eV": -2.2}, "Sn 5s": {"electrons_per_atom": 1.2, "centre_eV": -8.62, "lower_mark_eV": -14.0, "upper_mark_eV": -4.7}, "Sn 5p": {"electrons_per_atom": 1.9, "centre_eV": null, "lower_mark_eV": null, "upper_mark_eV": -2.1}, "S 3p": {"electrons_per_atom": 4.6, "centre_eV": -3.25, "lower_mark_eV": -6.1, "upper_mark_eV": -0.8}}, "shares_within_0.3_eV_of_the_valence_band_top_percent": {"Cu 3d": 50, "S 3p": 45, "Sn 5p": 1, "Ga 4p": 1, "the rest": 3}, "shares_within_0.3_eV_of_the_conduction_band_bottom_percent": {"S 3p": 39, "Sn 5s": 26, "Ga 4s": 4, "Cu 3d": 4, "Ga 4p": 1, "Sn 5p": 1, "the rest": 25}, "shares_of_the_highest_filled_state_percent": {"S 3p": 51, "Cu 3d": 44, "the rest": 3}, "shares_of_the_lowest_empty_state_percent": {"S 3p": 33, "Sn 5s": 25, "Ga 4s": 6, "Cu 3d": 4, "the rest": 32}}, "structure": {"cell": {"a": 5.425, "c": 10.465}, "sites": [["Cu", "2a", 0, 0, 0], ["Ga", "2c", 0, 0.5, 0.25], ["Sn", "2b", 0, 0, 0.5], ["S", "8g", 0.2387, 0.2416, 0.8676]], "relaxed_in": "r²SCAN", "starting_structure": "a calculated one, made by putting other elements into a structure from the Materials Project or the Crystallography Open Database and relaxing it with the learned potential PET-OMat"}, "ground_state": {"method": "r²SCAN", "program": "our DFT code", "energy_above_hull_meV_per_atom": 32, "magnetic_order": "none"}, "notes_on_the_results": {"notes": ["Part of Ga 4p lies far down, among the s bands, which pull its lower mark down to −13.4 eV, and can pull its centre too, which comes out at −6.81 eV, so neither is given as a value.", "Part of Sn 5p lies far down, among the s bands, which pull its lower mark down to −13.3 eV, and can pull its centre too, which comes out at −6.06 eV, so neither is given as a value."]}, "run_times": {"this_property": ["Our DFT code, r²SCAN single point with density of states (7 atoms, 5×5×5 k-mesh, 12×12×12 k-mesh for the density of states): 14 s on 16 vCPUs (AMD EPYC)."]}}